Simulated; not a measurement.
{"series": "exchange with a surface group, as the crystal changes (reaction: PH₃(g) + Cl* → PH₂* + HCl(g); face: (001)-2×1; cover of the other sites: Cl)", "what_changes": "the crystal", "about": "These values are gathered from the members' own records, and the series may have further members that aren't given here. A pair of members is compared in the methods that have both. The methods disagree on it if two put it in opposite orders, each by more than any stated margin, and it's otherwise too close to tell if one is within that margin. Signs are counted likewise. A percentage is null where the mean size is within the margin. Agreement between methods doesn't show that they're right.", "quantities": [{"quantity": "the barrier from the lowest earlier minimum on the surface to the saddle, in eV", "methods_and_checks": ["Plane-wave PAW DFT on slabs in the DFT code, with no zero-point terms. A learned potential proposed the structures, r²SCAN+rVV10 converged them, and any other method is a single point on those. This sort of step hasn't been checked against measurements. Where 17 of our saddles' energies from the gas were set against experiments, mostly for small molecules on silicon and metals, r²SCAN+rVV10 was off by 0.38 eV on average (70% of their mean size), and too low in 16. On the same structures the error was 0.30 eV (55%) in rev-vdW-DF2, 0.28 eV (51%) in RPBE. RPBE has no dispersion term, so can put a state that dispersion binds, as it does a large adsorbed molecule, far too high. The methods' agreement is therefore also counted without it. A value “on a cluster” is a hybrid's on the slab, corrected to the named method on a cluster that is cut from it, and so isn't independent of that hybrid's."], "members": [{"member": "Ge, at a surface Ge atom", "r²SCAN+rVV10": 0.45, "CCSD(T) on a cluster": 0.63, "HSE06-D3(BJ)": 0.44, "rev-vdW-DF2": 0.48, "RPBE": 0.8, "ωB97M-V": 0.68}, {"member": "Si, at a surface Si atom", "note": "Its own record lists a doubt.", "r²SCAN+rVV10": 0.94, "CCSD(T) on a cluster": 1.13, "HSE06-D3(BJ)": 0.88, "rev-vdW-DF2": 0.92, "RPBE": 1.65, "ωB97M-V": 1.14}], "agreement": {"margin": 0.03, "all methods but CCSD(T) on a cluster and RPBE": {"on_each_member's_sign": {"agree": 2, "disagree": 0}, "on_each_pair's_order": {"agree": 1, "disagree": 0}}, "all methods": {"on_each_member's_sign": {"agree": 2, "disagree": 0}, "on_each_pair's_order": {"agree": 1, "disagree": 0}}, "HSE06-D3(BJ) against r²SCAN+rVV10": {"on_each_member's_sign": {"agree": 2, "disagree": 0}, "on_each_pair's_order": {"agree": 1, "disagree": 0}, "mean_difference": -0.035, "mean_absolute_difference_as_percent_of_the_mean_size": 5.0, "mean_absolute_difference_in_changes_between_members_as_percent_of_their_mean_size": 10.2}, "rev-vdW-DF2 against r²SCAN+rVV10": {"on_each_member's_sign": {"agree": 2, "disagree": 0}, "on_each_pair's_order": {"agree": 1, "disagree": 0}, "mean_difference": 0.005, "mean_absolute_difference_as_percent_of_the_mean_size": 3.6, "mean_absolute_difference_in_changes_between_members_as_percent_of_their_mean_size": 10.2}, "ωB97M-V against r²SCAN+rVV10": {"on_each_member's_sign": {"agree": 2, "disagree": 0}, "on_each_pair's_order": {"agree": 1, "disagree": 0}, "mean_difference": 0.215, "mean_absolute_difference_as_percent_of_the_mean_size": 30.9, "mean_absolute_difference_in_changes_between_members_as_percent_of_their_mean_size": 6.1}, "CCSD(T) on a cluster against r²SCAN+rVV10": {"on_each_member's_sign": {"agree": 2, "disagree": 0}, "on_each_pair's_order": {"agree": 1, "disagree": 0}, "mean_difference": 0.185, "mean_absolute_difference_as_percent_of_the_mean_size": 26.6, "mean_absolute_difference_in_changes_between_members_as_percent_of_their_mean_size": 2.0}, "RPBE against r²SCAN+rVV10": {"on_each_member's_sign": {"agree": 2, "disagree": 0}, "on_each_pair's_order": {"agree": 1, "disagree": 0}, "mean_difference": 0.53, "mean_absolute_difference_as_percent_of_the_mean_size": 76.3, "mean_absolute_difference_in_changes_between_members_as_percent_of_their_mean_size": 73.5}}}, {"quantity": "the largest rise on the whole way from the reactants to the products, any desorption included, in eV", "methods_and_checks": ["Plane-wave PAW DFT on slabs in the DFT code, with no zero-point terms. A learned potential proposed the structures, r²SCAN+rVV10 converged them, and any other method is a single point on those. This sort of step hasn't been checked against measurements. Where 17 of our saddles' energies from the gas were set against experiments, mostly for small molecules on silicon and metals, r²SCAN+rVV10 was off by 0.38 eV on average (70% of their mean size), and too low in 16. On the same structures the error was 0.30 eV (55%) in rev-vdW-DF2, 0.28 eV (51%) in RPBE. RPBE has no dispersion term, so can put a state that dispersion binds, as it does a large adsorbed molecule, far too high. The methods' agreement is therefore also counted without it. A value “on a cluster” is a hybrid's on the slab, corrected to the named method on a cluster that is cut from it, and so isn't independent of that hybrid's."], "members": [{"member": "Ge, at a surface Ge atom", "r²SCAN+rVV10": 0.45, "CCSD(T) on a cluster": 0.63, "HSE06-D3(BJ)": 0.44, "rev-vdW-DF2": 0.48, "RPBE": 1.24, "ωB97M-V": 0.68}, {"member": "Si, at a surface Si atom", "note": "Its own record lists a doubt.", "r²SCAN+rVV10": 0.94, "CCSD(T) on a cluster": 1.13, "HSE06-D3(BJ)": 0.88, "rev-vdW-DF2": 0.92, "RPBE": 1.72, "ωB97M-V": 1.14}], "agreement": {"margin": 0.03, "all methods but CCSD(T) on a cluster and RPBE": {"on_each_member's_sign": {"agree": 2, "disagree": 0}, "on_each_pair's_order": {"agree": 1, "disagree": 0}}, "all methods": {"on_each_member's_sign": {"agree": 2, "disagree": 0}, "on_each_pair's_order": {"agree": 1, "disagree": 0}}, "HSE06-D3(BJ) against r²SCAN+rVV10": {"on_each_member's_sign": {"agree": 2, "disagree": 0}, "on_each_pair's_order": {"agree": 1, "disagree": 0}, "mean_difference": -0.035, "mean_absolute_difference_as_percent_of_the_mean_size": 5.0, "mean_absolute_difference_in_changes_between_members_as_percent_of_their_mean_size": 10.2}, "rev-vdW-DF2 against r²SCAN+rVV10": {"on_each_member's_sign": {"agree": 2, "disagree": 0}, "on_each_pair's_order": {"agree": 1, "disagree": 0}, "mean_difference": 0.005, "mean_absolute_difference_as_percent_of_the_mean_size": 3.6, "mean_absolute_difference_in_changes_between_members_as_percent_of_their_mean_size": 10.2}, "ωB97M-V against r²SCAN+rVV10": {"on_each_member's_sign": {"agree": 2, "disagree": 0}, "on_each_pair's_order": {"agree": 1, "disagree": 0}, "mean_difference": 0.215, "mean_absolute_difference_as_percent_of_the_mean_size": 30.9, "mean_absolute_difference_in_changes_between_members_as_percent_of_their_mean_size": 6.1}, "CCSD(T) on a cluster against r²SCAN+rVV10": {"on_each_member's_sign": {"agree": 2, "disagree": 0}, "on_each_pair's_order": {"agree": 1, "disagree": 0}, "mean_difference": 0.185, "mean_absolute_difference_as_percent_of_the_mean_size": 26.6, "mean_absolute_difference_in_changes_between_members_as_percent_of_their_mean_size": 2.0}, "RPBE against r²SCAN+rVV10": {"on_each_member's_sign": {"agree": 2, "disagree": 0}, "on_each_pair's_order": {"agree": 1, "disagree": 0}, "mean_difference": 0.785, "mean_absolute_difference_as_percent_of_the_mean_size": 112.9, "mean_absolute_difference_in_changes_between_members_as_percent_of_their_mean_size": 2.0}}}, {"quantity": "the saddle's energy from the gas, in eV", "methods_and_checks": ["Plane-wave PAW DFT on slabs in the DFT code, with no zero-point terms. A learned potential proposed the structures, r²SCAN+rVV10 converged them, and any other method is a single point on those. This sort of step hasn't been checked against measurements. Where 17 of our saddles' energies from the gas were set against experiments, mostly for small molecules on silicon and metals, r²SCAN+rVV10 was off by 0.38 eV on average (70% of their mean size), and too low in 16. On the same structures the error was 0.30 eV (55%) in rev-vdW-DF2, 0.28 eV (51%) in RPBE. RPBE has no dispersion term, so can put a state that dispersion binds, as it does a large adsorbed molecule, far too high. The methods' agreement is therefore also counted without it. A value “on a cluster” is a hybrid's on the slab, corrected to the named method on a cluster that is cut from it, and so isn't independent of that hybrid's."], "members": [{"member": "Ge, at a surface Ge atom", "r²SCAN+rVV10": 0.32, "CCSD(T) on a cluster": 0.46, "HSE06-D3(BJ)": 0.25, "rev-vdW-DF2": 0.36, "RPBE": 1.24, "ωB97M-V": 0.48}, {"member": "Si, at a surface Si atom", "note": "Its own record lists a doubt.", "r²SCAN+rVV10": 0.82, "CCSD(T) on a cluster": 0.98, "HSE06-D3(BJ)": 0.71, "rev-vdW-DF2": 0.8, "RPBE": 1.72, "ωB97M-V": 0.99}], "agreement": {"margin": 0.03, "all methods but CCSD(T) on a cluster and RPBE": {"on_each_member's_sign": {"agree": 2, "disagree": 0}, "on_each_pair's_order": {"agree": 1, "disagree": 0}}, "all methods": {"on_each_member's_sign": {"agree": 2, "disagree": 0}, "on_each_pair's_order": {"agree": 1, "disagree": 0}}, "HSE06-D3(BJ) against r²SCAN+rVV10": {"on_each_member's_sign": {"agree": 2, "disagree": 0}, "on_each_pair's_order": {"agree": 1, "disagree": 0}, "mean_difference": -0.09, "mean_absolute_difference_as_percent_of_the_mean_size": 15.8, "mean_absolute_difference_in_changes_between_members_as_percent_of_their_mean_size": 8.0}, "rev-vdW-DF2 against r²SCAN+rVV10": {"on_each_member's_sign": {"agree": 2, "disagree": 0}, "on_each_pair's_order": {"agree": 1, "disagree": 0}, "mean_difference": 0.01, "mean_absolute_difference_as_percent_of_the_mean_size": 5.3, "mean_absolute_difference_in_changes_between_members_as_percent_of_their_mean_size": 12.0}, "ωB97M-V against r²SCAN+rVV10": {"on_each_member's_sign": {"agree": 2, "disagree": 0}, "on_each_pair's_order": {"agree": 1, "disagree": 0}, "mean_difference": 0.165, "mean_absolute_difference_as_percent_of_the_mean_size": 28.9, "mean_absolute_difference_in_changes_between_members_as_percent_of_their_mean_size": 2.0}, "CCSD(T) on a cluster against r²SCAN+rVV10": {"on_each_member's_sign": {"agree": 2, "disagree": 0}, "on_each_pair's_order": {"agree": 1, "disagree": 0}, "mean_difference": 0.15, "mean_absolute_difference_as_percent_of_the_mean_size": 26.3, "mean_absolute_difference_in_changes_between_members_as_percent_of_their_mean_size": 4.0}, "RPBE against r²SCAN+rVV10": {"on_each_member's_sign": {"agree": 2, "disagree": 0}, "on_each_pair's_order": {"agree": 1, "disagree": 0}, "mean_difference": 0.91, "mean_absolute_difference_as_percent_of_the_mean_size": 159.6, "mean_absolute_difference_in_changes_between_members_as_percent_of_their_mean_size": 4.0}}}, {"quantity": "the adsorption energy, in eV", "methods_and_checks": ["Plane-wave PAW DFT on slabs in the DFT code, with no zero-point terms. A learned potential proposed the structures, r²SCAN+rVV10 converged them, and any other method is a single point on those. This sort of step hasn't been checked against measurements. Where 17 of our saddles' energies from the gas were set against experiments, mostly for small molecules on silicon and metals, r²SCAN+rVV10 was off by 0.38 eV on average (70% of their mean size), and too low in 16. On the same structures the error was 0.30 eV (55%) in rev-vdW-DF2, 0.28 eV (51%) in RPBE. RPBE has no dispersion term, so can put a state that dispersion binds, as it does a large adsorbed molecule, far too high. The methods' agreement is therefore also counted without it. A value “on a cluster” is a hybrid's on the slab, corrected to the named method on a cluster that is cut from it, and so isn't independent of that hybrid's."], "members": [{"member": "Ge, at a surface Ge atom", "r²SCAN+rVV10": -0.14, "CCSD(T) on a cluster": -0.17, "HSE06-D3(BJ)": -0.19, "rev-vdW-DF2": -0.12, "RPBE": 0.44, "ωB97M-V": -0.19}, {"member": "Si, at a surface Si atom", "note": "Its own record lists a doubt.", "r²SCAN+rVV10": -0.12, "CCSD(T) on a cluster": -0.15, "HSE06-D3(BJ)": -0.17, "rev-vdW-DF2": -0.12, "RPBE": 0.07, "ωB97M-V": -0.14}], "agreement": {"margin": 0.03, "all methods but CCSD(T) on a cluster and RPBE": {"on_each_member's_sign": {"agree": 2, "disagree": 0}, "on_each_pair's_order": {"agree": 0, "disagree": 0, "too_close_to_tell": 1}}, "all methods": {"on_each_member's_sign": {"agree": 0, "disagree": 2}, "on_each_pair's_order": {"agree": 0, "disagree": 1}}, "HSE06-D3(BJ) against r²SCAN+rVV10": {"on_each_member's_sign": {"agree": 2, "disagree": 0}, "on_each_pair's_order": {"agree": 0, "disagree": 0, "too_close_to_tell": 1}, "mean_difference": -0.05, "mean_absolute_difference_as_percent_of_the_mean_size": 38.5, "mean_absolute_difference_in_changes_between_members_as_percent_of_their_mean_size": null}, "rev-vdW-DF2 against r²SCAN+rVV10": {"on_each_member's_sign": {"agree": 2, "disagree": 0}, "on_each_pair's_order": {"agree": 0, "disagree": 0, "too_close_to_tell": 1}, "mean_difference": 0.01, "mean_absolute_difference_as_percent_of_the_mean_size": 7.7, "mean_absolute_difference_in_changes_between_members_as_percent_of_their_mean_size": null}, "ωB97M-V against r²SCAN+rVV10": {"on_each_member's_sign": {"agree": 2, "disagree": 0}, "on_each_pair's_order": {"agree": 0, "disagree": 0, "too_close_to_tell": 1}, "mean_difference": -0.035, "mean_absolute_difference_as_percent_of_the_mean_size": 26.9, "mean_absolute_difference_in_changes_between_members_as_percent_of_their_mean_size": null}, "CCSD(T) on a cluster against r²SCAN+rVV10": {"on_each_member's_sign": {"agree": 2, "disagree": 0}, "on_each_pair's_order": {"agree": 0, "disagree": 0, "too_close_to_tell": 1}, "mean_difference": -0.03, "mean_absolute_difference_as_percent_of_the_mean_size": 23.1, "mean_absolute_difference_in_changes_between_members_as_percent_of_their_mean_size": null}, "RPBE against r²SCAN+rVV10": {"on_each_member's_sign": {"agree": 0, "disagree": 2}, "on_each_pair's_order": {"agree": 0, "disagree": 0, "too_close_to_tell": 1}, "mean_difference": 0.385, "mean_absolute_difference_as_percent_of_the_mean_size": 296.2, "mean_absolute_difference_in_changes_between_members_as_percent_of_their_mean_size": null}}}, {"quantity": "the reaction energy, in eV", "methods_and_checks": ["Plane-wave PAW DFT on slabs in the DFT code, with no zero-point terms. A learned potential proposed the structures, r²SCAN+rVV10 converged them, and any other method is a single point on those. This sort of step hasn't been checked against measurements. Where 17 of our saddles' energies from the gas were set against experiments, mostly for small molecules on silicon and metals, r²SCAN+rVV10 was off by 0.38 eV on average (70% of their mean size), and too low in 16. On the same structures the error was 0.30 eV (55%) in rev-vdW-DF2, 0.28 eV (51%) in RPBE. RPBE has no dispersion term, so can put a state that dispersion binds, as it does a large adsorbed molecule, far too high. The methods' agreement is therefore also counted without it. A value “on a cluster” is a hybrid's on the slab, corrected to the named method on a cluster that is cut from it, and so isn't independent of that hybrid's."], "members": [{"member": "Ge, at a surface Ge atom", "r²SCAN+rVV10": 0.13, "CCSD(T) on a cluster": 0.03, "HSE06-D3(BJ)": 0.03, "rev-vdW-DF2": 0.12, "RPBE": 0.23, "ωB97M-V": 0.09}, {"member": "Si, at a surface Si atom", "note": "Its own record lists a doubt.", "r²SCAN+rVV10": 0.46, "CCSD(T) on a cluster": 0.4, "HSE06-D3(BJ)": 0.34, "rev-vdW-DF2": 0.42, "RPBE": 0.54, "ωB97M-V": 0.46}], "agreement": {"margin": 0.03, "all methods but CCSD(T) on a cluster and RPBE": {"on_each_member's_sign": {"agree": 1, "disagree": 0, "too_close_to_tell": 1}, "on_each_pair's_order": {"agree": 1, "disagree": 0}}, "all methods": {"on_each_member's_sign": {"agree": 1, "disagree": 0, "too_close_to_tell": 1}, "on_each_pair's_order": {"agree": 1, "disagree": 0}}, "HSE06-D3(BJ) against r²SCAN+rVV10": {"on_each_member's_sign": {"agree": 1, "disagree": 0, "too_close_to_tell": 1}, "on_each_pair's_order": {"agree": 1, "disagree": 0}, "mean_difference": -0.11, "mean_absolute_difference_as_percent_of_the_mean_size": 37.3, "mean_absolute_difference_in_changes_between_members_as_percent_of_their_mean_size": 6.1}, "rev-vdW-DF2 against r²SCAN+rVV10": {"on_each_member's_sign": {"agree": 2, "disagree": 0}, "on_each_pair's_order": {"agree": 1, "disagree": 0}, "mean_difference": -0.025, "mean_absolute_difference_as_percent_of_the_mean_size": 8.5, "mean_absolute_difference_in_changes_between_members_as_percent_of_their_mean_size": 9.1}, "ωB97M-V against r²SCAN+rVV10": {"on_each_member's_sign": {"agree": 2, "disagree": 0}, "on_each_pair's_order": {"agree": 1, "disagree": 0}, "mean_difference": -0.02, "mean_absolute_difference_as_percent_of_the_mean_size": 6.8, "mean_absolute_difference_in_changes_between_members_as_percent_of_their_mean_size": 12.1}, "CCSD(T) on a cluster against r²SCAN+rVV10": {"on_each_member's_sign": {"agree": 1, "disagree": 0, "too_close_to_tell": 1}, "on_each_pair's_order": {"agree": 1, "disagree": 0}, "mean_difference": -0.08, "mean_absolute_difference_as_percent_of_the_mean_size": 27.1, "mean_absolute_difference_in_changes_between_members_as_percent_of_their_mean_size": 12.1}, "RPBE against r²SCAN+rVV10": {"on_each_member's_sign": {"agree": 2, "disagree": 0}, "on_each_pair's_order": {"agree": 1, "disagree": 0}, "mean_difference": 0.09, "mean_absolute_difference_as_percent_of_the_mean_size": 30.5, "mean_absolute_difference_in_changes_between_members_as_percent_of_their_mean_size": 6.1}}}]}